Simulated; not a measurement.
{"formula": "Ta12Sn3Bi", "space_group": "Pmmm", "property": "Mössbauer parameters", "of": {"nucleus": "119Sn"}, "method": {"name": "r²SCAN", "program": "dft", "known_error": "In our tests its isomer shifts missed 27 measured ones by 0.12 mm/s on average, and its splittings were typically a quarter off, and too large for tin(II)."}, "notes": ["The parameters are for atoms at rest. Velocities are for the γ ray of 23.87 keV. The splitting has the sign of eQVzz, for the excited level's tabulated quadrupole moment Q of −132 mb (Stone, IAEA, INDC(NDS)-0833, 2021). A site's number counts its element's sites in the structure's order.", "The isomer shift is against CaSnO₃ or SnO₂, from the density at the nucleus by a straight line that is fitted to the measured shifts of 27 sites. How well it ranks similar crystals hasn't been tested.", "Spin–orbit coupling is left out, which can move the gradients at and beside Ta, Sn and Bi. In our tests it moved some heavy elements' by next to nothing, and Bi's in Bi₂Se₃ by over half.", "Where the asymmetry is near 1, the signs and Vzz's axis say little.", "The remaining notes are on the crystal's structure and ground state.", "r²SCAN puts grey tin, the reference for Sn, about 0.1 eV per atom too far below white tin, the metal (against the real difference in Mehl et al., arXiv:2010.07168). So a metal's formation energy can be about 0.1 eV too high for each Sn atom, as our fit to measured intermetallics also finds, with a wide scatter. That changes its energy above the hull only where elemental Sn is a competing phase."], "structure": {"cell": {"a": 5.309, "b": 5.308, "c": 10.606}, "sites": [["Ta", "2m", 0, 0.2511, 0], ["Ta", "2n", 0, 0.2476, 0.5], ["Ta", "2s", 0.5, 0, 0.1248], ["Ta", "2s", 0.5, 0, 0.3735], ["Ta", "4x", 0.2489, 0.5, 0.2474], ["Sn", "1f", 0.5, 0.5, 0], ["Sn", "2q", 0, 0, 0.2496], ["Bi", "1h", 0.5, 0.5, 0.5]], "relaxed_in": "r²SCAN", "starting_structure": "a guess, made by putting other elements into a structure that a learned potential had relaxed, and scaling its cell"}, "values": {"sites": {"Sn1": {"isomer_shift_mm_per_s": 1.25, "quadrupole_splitting_mm_per_s": 0.1, "Vzz_1e21_V_per_m2": -1.14, "asymmetry": 0.26, "Vzz_axis": "along c"}, "Sn2": {"isomer_shift_mm_per_s": 1.24, "quadrupole_splitting_mm_per_s": -0.01, "Vzz_1e21_V_per_m2": 0.063, "asymmetry": 0.81, "Vzz_axis": "along a"}}, "mean_isomer_shift_mm_per_s": 1.24}, "ground_state": {"method": "r²SCAN", "program": "dft", "energy_above_hull_meV_per_atom": 66, "magnetic_order": "none"}, "notes_on_the_results": {"notes": ["By Löwdin's projections, Sn1's valence shell holds 1.22 s and 3.13 p electrons, of which the p orbital along the axis of Vzz holds 1.05 electrons, and the two across it 1.04 each on average; Sn2's valence shell holds 1.22 s and 3.13 p electrons, of which the p orbital along the axis of Vzz holds 1.04 electrons, and the two across it 1.04 each on average. These counts move charge from anions to cations, so they compare only between sites with like neighbours, and to about 0.03 electron. In our tests an imbalance of under 0.2 electron followed the gradient poorly. In a few test crystals an s electron was worth about +3.6 mm/s of shift, and a p electron −0.4."]}, "run_times": {"this_property": ["r²SCAN single point with electric field gradients, 2 runs (16 atoms): 13 s (294 k-points) and 33 s (648 k-points) on 16 vCPUs (Intel Xeon).", "r²SCAN single point (16 atoms, 294 k-points): 15 s on 16 vCPUs (Intel Xeon).", "Together these used 16 vCPU-minutes."]}}